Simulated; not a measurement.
{"formula": "PbS", "space_group": "Fm-3m", "property": "point defect", "of": {"defect": "interstitial Ta"}, "method": {"name": "r²SCAN+rVV10 supercell at one k-point, searched from several starting structures in PBEsol, corrected for its size, and set against HSE06's band edges, with the energies of the states that are stable or nearly so from a larger supercell of 128 atoms", "program": "VASP 6.6.1, with our DFT code for the band edges and the permittivity, and pydefect 0.10.1 for the correction", "known_error": "Twenty-nine levels of Ti to Cu, nearly all in tetrahedral semiconductors, were 0.2 eV from measured ones on average, but both in gaps of over 3.5 eV were 0.8 too high; formation energies were 0.5 eV off for Schottky and Frenkel pairs, nearly all in halides, and a like calculation of neutral oxygen vacancies was 0.8 eV off; those tests had no larger supercell and no 4d or 5d guest. This method failed a later check on impurities in Ge, which was that check's only host with a gap under 1 eV. It missed 7 of 21 measured levels, and we allowed at most a fifth. With each missed one put at a band edge, it was off by 24% of the gap on average, and a guess of mid-gap by 23%. That leaves out 9 more, which it hadn't settled or hadn't been run for."}, "notes": ["Each charge's spin was chosen at a k-point that splits degenerate levels, and in PBEsol unless another came close there, so a higher one may be the true one. Only its likeliest places were calculated, so a lower one may have been missed. Only the nearest neighbours are listed, so longer bonds may be left out.", "Spin–orbit coupling is left out, though it is strong in the 5d shell of Ta, so any level or spin that involves that shell is less sure.", "The remaining notes are on the crystal's structure and ground state.", "The ground state's two gaps alone don't show whether spin–orbit coupling has inverted the bands.", "Without spin–orbit coupling, the gap in r²SCAN+rVV10 of a compound of Pb, Bi or Po can be far wider than the real one, as it is in PbTe and Bi₂Te₃.", "With spin–orbit coupling a gap in r²SCAN+rVV10 is usually too narrow, unless the bands are inverted, so it needn't be nearer the real one than the gap without."], "structure": {"cell": {"a": 5.941}, "sites": [["Pb", "4a", 0, 0, 0], ["S", "4b", 0.5, 0.5, 0.5]], "relaxed_in": "r²SCAN+rVV10", "starting_structure": "a measured one from the Crystallography Open Database"}, "values": {"host_band_gap_eV": 0.81, "stable_charges": [5, 4, 3, 2, 1, 0], "further_charges_may_be_stable": true, "transition_levels": [{"charges": "+5/+4", "above_valence_band_eV": 0.78, "below_conduction_band_eV": 0.03, "kind": "shallow donor"}, {"charges": "+4/+3", "above_valence_band_eV": 0.79, "below_conduction_band_eV": 0.02, "kind": "shallow donor"}, {"charges": "+3/+2", "above_valence_band_eV": 0.8, "below_conduction_band_eV": 0.01, "kind": "shallow donor"}, {"charges": "+2/+1", "above_valence_band_eV": 0.8, "below_conduction_band_eV": 0.0, "kind": "shallow donor"}, {"charges": "+1/0", "above_valence_band_eV": 0.8, "below_conduction_band_eV": 0.0, "kind": "shallow donor"}], "formation_energy_with_fermi_level_at_valence_band_top_eV": {"+5": 0.58, "+4": 1.36, "+3": 2.15, "+2": 2.95, "+1": 3.75, "0": 4.55}, "formation_energy_with_fermi_level_in_mid_gap_eV": 2.6, "growth_for_these_energies": {"favours_the_defect": "most", "chemical_potentials_from_elements_at_0_K_eV": {"Ta": -1.41}, "in_equilibrium_with": ["elemental Pb", "solid PbTaS₂ from the Materials Project"]}}, "ground_state": {"method": "r²SCAN+rVV10", "program": "our DFT code", "energy_above_hull_meV_per_atom": 0, "magnetic_order": "none"}, "notes_on_the_results": {"notes": ["Charges from +5 to +1 were calculated, in a supercell of 54 atoms whose images lie 12.6 Å apart. There, at one mean-value k-point, away from Γ, VASP relaxed twelve defect structures with PBEsol, and then, with r²SCAN+rVV10, the best at each charge that the defect held. A relaxation stops, often at its first step in the second functional, once it is predicted to gain under 4 meV more in the first or 8 meV in the second, and that gain is counted. One that runs out of steps may have up to 50 meV left. The size correction (after Kumagai and Oba) uses a static permittivity of over 200.", "Aligned by the mean electrostatic potential, HSE06's valence-band top lies 0.16 eV below r²SCAN+rVV10's, and its conduction-band bottom 0.06 eV above r²SCAN+rVV10's, whose gap is 0.59 eV with the supercell's settings. These values leave out spin–orbit coupling, which narrows the ground state's gap by 0.48 eV. Unless it is said below, a deep level stays put while those edges move, so its depth changes by that edge's shift.", "With r²SCAN+rVV10, VASP also relaxed the states that are stable or nearly so in a larger supercell, of 128 atoms whose images lie 16.8 Å apart, and corrected them likewise. That changed their energies by −0.10 eV at +5, 0.00 eV at +4, +0.20 eV at +3, +0.32 eV at +2 and +0.44 eV at +1. The results include those changes, while the structures and any other state's energy are the first cell's. Counting from the valence-band top, the first cell alone gave (+5/+2) at 0.71 eV; (+2/+1) not settled; (+1/0) not settled. A still larger cell might move the formation energy by up to as much again, either way.", "The level (+5/+4) is shallow: no deeper state of its electron was found by a search that began in PBEsol, and a hydrogen-like model with a calculated band mass of 0.19 free-electron masses binds it by roughly 0.025 eV. The level (+4/+3) is shallow: no deeper state of its electron was found by a search that began in PBEsol, and a hydrogen-like model with a calculated band mass of 0.19 free-electron masses binds it by roughly 0.016 eV. The level (+3/+2) is shallow: no deeper state of its electron was found by a search that began in PBEsol, and a hydrogen-like model with a calculated band mass of 0.19 free-electron masses binds it by under 0.01 eV. The level (+2/+1) is shallow: no deeper state of its electron was found by a search that began in PBEsol, and a hydrogen-like model with a calculated band mass of 0.19 free-electron masses binds it by under 0.01 eV. The level (+1/0) is shallow: no supercell had that charge, and a hydrogen-like model with a calculated band mass of 0.19 free-electron masses binds it by under 0.01 eV.", "At a charge of +5, it has 4 S at 2.31 Å.", "At a charge of +1 it or the atoms near it can rearrange, but the best such structure that was found misses being stable by 0.57 eV where it comes nearest: it has 4 S at 2.28 to 2.61 Å, and one Pb atom has moved 0.9 Å away from it.", "From its element at 0 K, whatever else that would form, it costs 1.41 eV less.", "Where Ta has a partly filled d or f shell, its levels are less sure, since r²SCAN misplaces such a shell. No run was made at a charge of 0, so a deeper state there isn't ruled out. No run was made at a negative charge, since the search stops where PBEsol shows no level of the defect's own for more electrons, so such a state isn't ruled out. At a charge of +5 the correction for the cell's size is 1.1 eV. It takes the charge as a point, and hasn't been tested here at so high a charge, so what rests on that state is less sure than usual.", "The functionals r²SCAN+rVV10, HSE06 and DD-RSH-CAM agree that this defect can turn positive (a donor level), and that it is stable at a charge of +5, +4, +3, +2, +1 and 0. A level counts here however deep it is, and needn't dope the crystal. Further charges may be stable in each. Of the levels that can be compared, (+4/+3) differs most: r²SCAN+rVV10, HSE06 and DD-RSH-CAM make it shallow by the same hydrogen-like model, and differ by 2% of the gap. These results aren't independent: each hybrid starts from r²SCAN+rVV10's structures and spins and tries no other charge, and r²SCAN+rVV10 takes HSE06's band edges.", "Across a series of dopants between the atoms in this crystal, r²SCAN+rVV10 and HSE06 mostly agree on the trend of the levels that both give as values. Among 5 dopants, 10 pairs of those levels have the same charges and lie at least 5% of the gap apart in some functional, and both put 9 of these pairs in the same order. That leaves out any level that one of them doesn't settle, on which they may agree less. DD-RSH-CAM has too few of those levels to be compared."]}, "run_times": {"this_property": ["Our DFT code, r²SCAN single point, 2 runs (2 atoms): 3 s (6×6×6 k-mesh) and 3 s (9×9×9 k-mesh) on 4 vCPUs.", "Our DFT code, r²SCAN single point with band energies, 3 runs (2 atoms): from 2 s (432 k-points, bands at 12 k-points) to 4 s (7×7×7 k-mesh, bands at 4 k-points) on 4 vCPUs (AMD EPYC), summing to 10 s.", "Our DFT code, HSE06 single point with band energies (2 atoms, 7×7×7 k-mesh, bands at 1 k-point): 10 s on 16 vCPUs (AMD EPYC).", "Our DFT code, r²SCAN DFPT Γ-point phonons, permittivity and Born charges with their ground state (2 atoms, 9×9×9 k-mesh, further k-points of its own for the field's response): 24 s on 4 vCPUs (AMD EPYC).", "Our DFT code, r²SCAN DFPT Γ-point phonons with their ground state (2 atoms, 14×14×14 k-mesh): 8 s on 16 vCPUs (AMD EPYC).", "pydefect, finite-size charge corrections, 24 runs: 2 to 3 s each on 4 vCPUs, summing to 56 s.", "Its runs, timed or not, include those on the perfect crystal, and any on an element, but not those behind its hull of competing phases."]}}